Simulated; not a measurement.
{"formula": "ZnCO3", "space_group": "Pnma", "property": "Bader charges", "method": {"name": "r²SCAN, with Bader's analysis of the density", "program": "our DFT code", "known_error": "In our tests on over 100 crystals, our DFT code's and VASP's mean charges of an element differed by 0.01 e in the median, and by about 0.3 e at most, in perchlorates, where our DFT code's match a calculation with all the electrons."}, "notes": ["A Bader charge is not an oxidation state: in a salt it's usually smaller, and in an alloy it also counts how the atoms share the space.", "Our own script averages the atoms' charges, and gives any maximum of the density on a bond between two like atoms of a non-metal or metalloid to those atoms.", "The remaining notes are on the crystal's structure and ground state.", "The gap in r²SCAN is typically 20 to 30% too narrow, by our tests."], "structure": {"cell": {"a": 5.877, "b": 7.531, "c": 4.361}, "sites": [["Zn", "4a", 0, 0, 0], ["C", "4c", 0.1334, 0.25, 0.4988], ["O", "4c", 0.0482, 0.25, 0.2294], ["O", "8d", 0.1818, 0.1021, 0.6326]], "relaxed_in": "r²SCAN", "starting_structure": "a calculated one from the Alexandria database"}, "values": {"mean_charges_e": {"Zn": 1.47, "C": 2.38, "O": -1.28}, "mean_basin_volumes_Å3": {"Zn": 8.8, "C": 2.8, "O": 12.2}}, "ground_state": {"method": "r²SCAN", "program": "our DFT code", "energy_above_hull_meV_per_atom": 49, "magnetic_order": "none"}, "notes_on_the_results": {"notes": ["The remaining notes are on the crystal's structure and ground state.", "The crystal lies 49 meV per atom above another structure of this formula, a measured one (COD 9000099) in space group R-3c."]}, "run_times": {"this_property": ["Our DFT code, r²SCAN single point with Bader charges (20 atoms, 200 k-points): 28 s on 4 vCPUs (AMD EPYC)."]}}